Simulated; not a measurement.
{"formula": "W2RuIr5", "space_group": "Amm2", "property": "plasma frequency and Fermi velocity", "method": {"name": "r²SCAN", "program": "The DFT code and BoltzTraP2 26.3.1", "known_error": "In our tests on 28 metals, its plasma frequencies missed the measured ones by 13% in the median and were mostly too high, most of all in the magnets Fe and FeSn, at 1.7 and 2.6 times the measured."}, "notes": ["BoltzTraP2 interpolated the bands from 806 irreducible k-points. The sums over the Fermi surface are at 300 K, without spin–orbit coupling. The plasma frequency is Drude's, unscreened. All electrons are taken to have one mean free path λ, which isn't calculated. Correlations that make electrons heavier are left out."], "values": {"plasma_frequency_eV": 4.89, "rms_fermi_velocity_1e5_m_per_s": 5.41, "resistivity_times_mean_free_path_1e-16_ohm_m2": 11.8, "lowest_plasma_frequency_eV": 4.66, "highest_plasma_frequency_eV": 5.3, "resistivity_times_mean_free_path_along_best_axis_1e-16_ohm_m2": 10.1, "resistivity_times_mean_free_path_along_worst_axis_1e-16_ohm_m2": 13.1}, "structure": {"cell": {"a": 4.384, "b": 5.488, "c": 9.545}, "sites": [["W", "2a", 0, 0, 0], ["W", "2b", 0.5, 0, 0.3353], ["Ru", "2a", 0, 0, 0.5006], ["Ir", "2b", 0.5, 0, 0.8332], ["Ir", "4d", 0, 0.2497, 0.7501], ["Ir", "4e", 0.5, 0.2486, 0.5832]], "relaxed_in": "r²SCAN", "starting_structure": "a calculated one from the Open Quantum Materials Database"}, "ground_state": {"method": "r²SCAN", "program": "dft", "energy_above_hull_meV_per_atom": 0, "magnetic_order": "none"}, "notes_on_the_results": {"notes": ["The plasma frequency is 5.30 eV along a, 4.69 along c and 4.66 along b, with a root mean square of 4.89. On their own k-mesh, these sums have 0.45 states per eV and atom at the Fermi level.", "The resistivity times λ is 10.1 × 10⁻¹⁶ Ω m² along a, 12.9 along c and 13.1 along b, with a harmonic mean of 11.8."]}, "run_times": {"this_property": ["r²SCAN single point with band energies (8 atoms, 360 k-points, bands at 120 k-points): 27 s on 4 vCPUs (AMD EPYC).", "r²SCAN single point with band energies, 4 runs (8 atoms, 360 k-points): from 14 s (bands at 295 k-points) to 27 s (bands at 806 k-points) on 16 vCPUs (AMD EPYC), summing to 85 s.", "BoltzTraP2, band interpolation and Boltzmann transport, 3 runs (8 atoms, 7 bands): from 10 s (120 irreducible k-points) to 14 s (806 irreducible k-points) on 4 vCPUs (AMD EPYC), summing to 34 s.", "Together these used 27 vCPU-minutes."]}}